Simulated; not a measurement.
{"formula": "CaAgSeF", "space_group": "P4/nmm", "property": "orbital make-up of the electronic states", "method": {"name": "r²SCAN, with Löwdin's projections of the states", "program": "our DFT code", "known_error": "In our tests on 61 crystals, our DFT code and VASP agreed within 0.05 eV on a centre and 1 point on a share nine times in ten, but another choice of orbitals often changes a share by 10 to 60% of itself, and typically moves a centre by 0.1 eV, or by 0.3 for an early metal's d and 0.7 for a metal's p."}, "notes": ["Our DFT code projects the states on free atoms' orbitals, made orthogonal by Löwdin's method, and our own script averages over energy, so counts and shares are approximate.", "A shell's centre is the mean energy of the middle 80% of its filled states, over all its element's atoms, and its marks are the means around their 10% and 90% points. Its count includes its share of the bonds, so a formally empty shell has one too.", "What a shell has below the lowest energy that is counted, as in the 2s bands of N, O and F, is left out, so its count can be short.", "Energies are from the valence-band top, and states are counted down to −12 eV. A shell may have gaps between its marks, so its centre is a mean and needn't be a level. Weight in a distant band can pull a mark far out, and the centre too.", "The shares of the highest filled and the lowest empty state are means over any states that are degenerate with them. Those within 0.3 eV can differ, since a flatter band nearby can outweigh that state.", "The empty d shell of Ca is projected on for the shares, and not for the counts.", "The d shell of Ca is wide enough to take in part of the neighbours' states, so its weight in the filled states can be too high.", "These states are calculated without spin–orbit coupling, which would split Se 4p.", "The remaining notes are on the crystal's structure and ground state.", "r²SCAN puts Cu's and Ag's filled d levels too high, so such a compound's gap is typically 0.6 to 1.1 eV too narrow, and can close."], "caution": "Some of these results are doubtful; see the notes after them.", "values": {"filled_shells": {"Ag 4d": {"electrons_per_atom": 9.9, "centre_eV": -3.71, "lower_mark_eV": -4.8, "upper_mark_eV": -1.8}, "Se 4p": {"electrons_per_atom": 5.1, "centre_eV": -2.18, "lower_mark_eV": -4.7, "upper_mark_eV": -0.5}, "F 2p": {"electrons_per_atom": 5.8, "centre_eV": -5.68, "lower_mark_eV": -6.4, "upper_mark_eV": -4.9}}, "shares_within_0.3_eV_of_the_valence_band_top_percent": {"Se 4p": 75, "Ag 4d": 16, "Ca 3d": 6, "F 2p": 1, "the rest": 2}, "shares_within_0.3_eV_of_the_conduction_band_bottom_percent": {"Se 4p": 26, "Ca 3d": 2, "Ag 4d": 1, "F 2p": 1, "the rest": 71}, "shares_of_the_highest_filled_state_percent": {"Se 4p": 79, "Ag 4d": 16, "Ca 3d": 4, "F 2p": 1, "the rest": 1}, "shares_of_the_lowest_empty_state_percent": {"Se 4p": 21, "Ag 4d": 1, "Ca 3d": 1, "the rest": 77}}, "structure": {"origin_choice": 2, "cell": {"a": 3.991, "c": 9.229}, "sites": [["Ag", "2a", 0.75, 0.25, 0], ["Ca", "2c", 0.25, 0.25, 0.3624], ["Se", "2c", 0.25, 0.25, 0.7899], ["F", "2b", 0.75, 0.25, 0.5]], "relaxed_in": "r²SCAN", "starting_structure": "a calculated one, made by putting other elements into a structure from the Materials Project or the Crystallography Open Database and relaxing it with the learned potential PET-OMat"}, "ground_state": {"method": "r²SCAN", "program": "our DFT code", "energy_above_hull_meV_per_atom": 21, "magnetic_order": "none"}, "notes_on_the_results": {"notes": ["The rest of the states lies in shells that aren't named, such as most elements' outer s, or in no orbital, as between the atoms. At the conduction-band bottom it is so large that the named shells are a poor description. Most metals' empty p shells aren't projected on, so their neighbours' counts and shares take in part of that weight."]}, "run_times": {"this_property": ["Our DFT code, r²SCAN single point with density of states, 2 runs (8 atoms, 147 k-points, 1,176-point k-mesh for the density of states): 8 to 9 s each on 16 vCPUs (AMD EPYC).", "Of these, the runs added for the analysis of the shells (methods run: r²SCAN) used 2.1 vCPU-minutes.", "Of these, the runs added for the analysis of the band edges (methods run: r²SCAN) used 2.4 vCPU-minutes.", "A calculation may also rest on runs that weren't added for it."]}}